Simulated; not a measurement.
{"material": "amorphous Er₀.₇Hf₀.₃O₁.₆₅ on 3C-SiC", "family": "amorphous insulators on silicon, germanium and other cubic channels", "design": {"channel": "3C-SiC", "host": "Er", "guest": "Hf", "share": 0.3, "nitrogen": 0}, "what": "one cell of amorphous Er₀.₇Hf₀.₃O₁.₆₅", "formula": "Er26Hf11O61", "method": "Quenched from the melt with the learned potential PET-MAD, which also gave the vibrations, and relaxed with its cell in r²SCAN (our DFT code). The gap with vibrations is from one snapshot, so its difference from the gap at rest is noisy. A gap is at Γ. It passes over one filled level for every 20 anions, and up to as many empty ones that are spread over fewer than ten atoms. The optical permittivity is from r²SCAN in VASP.", "check_against_measurements": {"summary": "This method failed its check, against internal photoemission from one group on 12 channels and photoemission from seven groups on silicon. Between channels, a change in the insulator's conduction edge over the channel's valence edge was 0.68 eV off (root mean square), where 0.5 was allowed and predicting no change gives 0.70. A change of insulator was 0.69 eV off for electrons, against 0.64, and 0.87 for holes, against 0.92. Without silica, both were about twice as far off as predicting no change. Against internal photoemission, the conduction edges of insulators other than silica lay 0.5 eV too low on silicon, on average, and 0.5 eV too high on germanium. Barriers for holes were 0.7 eV too high on average, and Al₂O₃'s and HfO₂'s on silicon 0.9 to 2.3 eV too high. Nine of the alloy channels weren't compared, SiGe among them. The channel's gap, which the barrier for electrons subtracts, is unchecked, as are the density, the permittivity and the bonds.", "properties": {}}, "known_limit": "Where our DFT code holds a lanthanide's 4f shell in the core, it uses pslibrary's PAW files with an added f projector. That projector was set by agreement with VASP, so a repeat in VASP isn't wholly independent.", "caveats": ["The learned potential treated Er as Y. DFT has Er with its 4f shell in the core, so the edges leave out any 4f levels.", "By our own rule, a cell is partly crystallised if its cations' strongest Bragg peak is over half a perfect crystal's. Glassy ones have 0.15 to 0.4 of it, and some lie between.", "The hybrid's gaps of these glasses can miss those of real films by about 2 eV either way. Silica's is 9.9 eV against a measured 8.9 (Afanas'ev and Stesmans, 2000)."], "quench_ps": 13.8, "partly_crystallised": false, "density_g_cm3": 8.988, "optical_permittivity_zz": 3.871, "gap_ev": {"r2scan": 4.435, "hse06": 5.453, "dielectric_dependent_pbe0": 6.269, "dielectric_dependent_pbe0_with_vibrations": 5.917}, "cations": {"Er": {"anions_around": 6.615, "median_bond_angstrom": 2.262}, "Hf": {"anions_around": 6.0, "median_bond_angstrom": 2.094}}, "largest_force_left_ev_angstrom": 0.036, "structure_from_learned_potential": {"lattice_angstrom": [[11.192, 0.0, 0.0], [0.0, 11.192, 0.0], [0.0, 0.0, 11.192]], "sites_fractional": [["Er", 0.1516, 0.5885, 0.3209], ["Er", 0.6064, 0.0749, 0.3721], ["Er", 0.8711, 0.7363, 0.0982], ["Hf", 0.1748, 0.7799, 0.5677], ["Hf", 0.6374, 0.8631, 0.5766], ["O", 0.3437, 0.9754, 0.3769], ["O", 0.2396, 0.2222, 0.4286], ["Er", 0.2411, 0.0945, 0.2619], ["O", 0.2289, 0.9088, 0.1636], ["O", 0.9391, 0.2609, 0.4061], ["O", 0.268, 0.3481, 0.8908], ["O", 0.1306, 0.4993, 0.7565], ["O", 0.4613, 0.2333, 0.0055], ["Er", 0.3147, 0.3491, 0.0824], ["O", 0.4357, 0.4926, 0.9807], ["O", 0.6821, 0.3134, 0.0225], ["O", 0.4841, 0.9501, 0.6608], ["O", 0.4819, 0.6623, 0.3323], ["Hf", 0.3604, 0.3526, 0.3597], ["O", 0.1936, 0.6787, 0.9124], ["Hf", 0.8242, 0.4035, 0.72], ["O", 0.7093, 0.7842, 0.7353], ["Er", 0.0668, 0.0376, 0.0489], ["O", 0.2316, 0.4194, 0.2445], ["Er", 0.332, 0.0902, 0.5534], ["O", 0.8253, 0.8337, 0.2514], ["Er", 0.0967, 0.3099, 0.8081], ["Er", 0.4089, 0.5995, 0.5112], ["O", 0.3997, 0.2133, 0.2439], ["O", 0.8999, 0.5634, 0.6976], ["O", 0.7113, 0.5963, 0.1464], ["O", 0.5935, 0.0745, 0.1757], ["O", 0.9254, 0.6066, 0.9501], ["O", 0.4662, 0.2108, 0.7476], ["O", 0.0403, 0.1436, 0.8907], ["Hf", 0.5692, 0.2542, 0.1564], ["Er", 0.945, 0.9222, 0.3779], ["O", 0.749, 0.3667, 0.5573], ["O", 0.2893, 0.6848, 0.667], ["O", 0.8883, 0.0418, 0.7505], ["Er", 0.8337, 0.8789, 0.8444], ["O", 0.8897, 0.3578, 0.1858], ["O", 0.9954, 0.5057, 0.4243], ["O", 0.2173, 0.9608, 0.8825], ["Er", 0.3175, 0.5417, 0.8249], ["Er", 0.8161, 0.4565, 0.0348], ["Er", 0.5605, 0.3279, 0.5938], ["Er", 0.501, 0.5989, 0.1342], ["O", 0.6963, 0.4988, 0.8299], ["O", 0.0349, 0.0697, 0.2545], ["Er", 0.5482, 0.3565, 0.8795], ["O", 0.4653, 0.9963, 0.8876], ["O", 0.4885, 0.4325, 0.4552], ["O", 0.7339, 0.8187, 0.9925], ["O", 0.6981, 0.2517, 0.7613], ["O", 0.698, 0.0294, 0.8861], ["Er", 0.5913, 0.9406, 0.0363], ["Er", 0.8626, 0.1377, 0.5648], ["Hf", 0.8802, 0.1817, 0.2467], ["O", 0.5102, 0.8115, 0.1604], ["O", 0.2758, 0.7282, 0.4218], ["O", 0.2514, 0.4725, 0.4683], ["O", 0.4692, 0.7058, 0.8572], ["O", 0.7569, 0.593, 0.4179], ["Er", 0.8973, 0.6586, 0.5272], ["Hf", 0.3796, 0.8157, 0.2878], ["Er", 0.8367, 0.1725, 0.9036], ["Hf", 0.035, 0.6328, 0.8151], ["O", 0.0349, 0.7763, 0.7014], ["O", 0.0049, 0.853, 0.9926], ["O", 0.9065, 0.3584, 0.8789], ["O", 0.5574, 0.6962, 0.5961], ["O", 0.9686, 0.3004, 0.6519], ["O", 0.4887, 0.1864, 0.4862], ["O", 0.0548, 0.6815, 0.1734], ["O", 0.6969, 0.2585, 0.2906], ["O", 0.2402, 0.9274, 0.63], ["Er", 0.3554, 0.8549, 0.7894], ["Er", 0.0894, 0.3463, 0.4941], ["Er", 0.6755, 0.7351, 0.3224], ["Hf", 0.5984, 0.6393, 0.7628], ["O", 0.4801, 0.4129, 0.2057], ["O", 0.2993, 0.6806, 0.1712], ["O", 0.2222, 0.1639, 0.0732], ["O", 0.8061, 0.0666, 0.3765], ["O", 0.879, 0.1086, 0.0806], ["O", 0.0133, 0.0204, 0.5391], ["Er", 0.3182, 0.1372, 0.8933], ["Er", 0.8116, 0.4193, 0.3658], ["O", 0.7934, 0.8253, 0.4969], ["Er", 0.0842, 0.016, 0.7313], ["O", 0.045, 0.7557, 0.4423], ["Hf", 0.5832, 0.0756, 0.7564], ["Hf", 0.1696, 0.764, 0.0722], ["O", 0.5681, 0.8825, 0.4098], ["O", 0.2095, 0.1683, 0.7042], ["O", 0.4837, 0.4874, 0.714], ["O", 0.68, 0.0455, 0.5979]]}, "structure_after_r2scan": {"lattice_angstrom": [[10.814, 0.042, 0.453], [0.042, 11.113, -0.159], [0.453, -0.159, 11.226]], "sites_fractional": [["Er", 0.1365, 0.5986, 0.3227], ["Er", 0.5906, 0.0684, 0.3537], ["Er", 0.8703, 0.748, 0.0598], ["Hf", 0.1331, 0.8162, 0.5588], ["Hf", 0.6197, 0.8514, 0.5651], ["O", 0.355, 0.989, 0.3795], ["O", 0.2402, 0.2279, 0.4448], ["Er", 0.2411, 0.0969, 0.2756], ["O", 0.2435, 0.9041, 0.1805], ["O", 0.9284, 0.2545, 0.4123], ["O", 0.255, 0.3502, 0.9128], ["O", 0.158, 0.491, 0.7558], ["O", 0.4625, 0.2384, 0.0137], ["Er", 0.3056, 0.3518, 0.0923], ["O", 0.4366, 0.488, 0.9912], ["O", 0.6963, 0.3131, 0.0201], ["O", 0.4829, 0.9633, 0.6549], ["O", 0.4719, 0.6585, 0.3361], ["Hf", 0.3558, 0.363, 0.3637], ["O", 0.2084, 0.6866, 0.9115], ["Hf", 0.8367, 0.4079, 0.7199], ["O", 0.7282, 0.7419, 0.6805], ["Er", 0.076, 0.0419, 0.0581], ["O", 0.2084, 0.4016, 0.2614], ["Er", 0.3418, 0.093, 0.5584], ["O", 0.8115, 0.8438, 0.2178], ["Er", 0.1057, 0.3106, 0.8001], ["Er", 0.379, 0.6151, 0.5141], ["O", 0.4216, 0.2025, 0.2764], ["O", 0.934, 0.5607, 0.6828], ["O", 0.7131, 0.6021, 0.1285], ["O", 0.5969, 0.0658, 0.1547], ["O", 0.9532, 0.6022, 0.9395], ["O", 0.4724, 0.2266, 0.7664], ["O", 0.0566, 0.1521, 0.9067], ["Hf", 0.572, 0.2459, 0.1535], ["Er", 0.9288, 0.8981, 0.3521], ["O", 0.746, 0.42, 0.5688], ["O", 0.2301, 0.7013, 0.6642], ["O", 0.9114, 0.0634, 0.7502], ["Er", 0.8208, 0.8893, 0.7759], ["O", 0.8899, 0.3536, 0.186], ["O", 0.974, 0.5026, 0.4107], ["O", 0.2253, 0.9639, 0.8896], ["Er", 0.3207, 0.5306, 0.8494], ["Er", 0.834, 0.4582, 0.0371], ["Er", 0.5639, 0.3376, 0.6035], ["Er", 0.4969, 0.5974, 0.1378], ["O", 0.7062, 0.5049, 0.8393], ["O", 0.0348, 0.0636, 0.2583], ["Er", 0.5633, 0.3579, 0.8882], ["O", 0.4685, 0.997, 0.8806], ["O", 0.467, 0.432, 0.4805], ["O", 0.7428, 0.8129, 0.9376], ["O", 0.7108, 0.2536, 0.7445], ["O", 0.7, 0.0399, 0.8811], ["Er", 0.589, 0.9269, 0.0153], ["Er", 0.8828, 0.1172, 0.5632], ["Hf", 0.8763, 0.1748, 0.253], ["O", 0.5196, 0.8038, 0.1581], ["O", 0.2575, 0.7475, 0.4228], ["O", 0.2342, 0.4932, 0.4632], ["O", 0.4763, 0.7214, 0.8759], ["O", 0.7315, 0.5868, 0.3972], ["Er", 0.8589, 0.643, 0.5221], ["Hf", 0.3777, 0.8213, 0.2918], ["Er", 0.8445, 0.1726, 0.9141], ["Hf", 0.0601, 0.6404, 0.792], ["O", 0.0118, 0.8115, 0.7232], ["O", 0.0297, 0.8599, 0.0194], ["O", 0.913, 0.3555, 0.8749], ["O", 0.5038, 0.7162, 0.6296], ["O", 0.9799, 0.2949, 0.6429], ["O", 0.5307, 0.1643, 0.5218], ["O", 0.0431, 0.6836, 0.1769], ["O", 0.6896, 0.2484, 0.2929], ["O", 0.2455, 0.936, 0.6308], ["Er", 0.3544, 0.8468, 0.7756], ["Er", 0.0784, 0.3583, 0.4797], ["Er", 0.6721, 0.7323, 0.3009], ["Hf", 0.599, 0.6374, 0.7701], ["O", 0.47, 0.4112, 0.2102], ["O", 0.2968, 0.6679, 0.1784], ["O", 0.2356, 0.1613, 0.0921], ["O", 0.7966, 0.0554, 0.3831], ["O", 0.8814, 0.106, 0.0858], ["O", 0.0232, 0.9768, 0.525], ["Er", 0.3227, 0.1428, 0.9011], ["Er", 0.8021, 0.4145, 0.3629], ["O", 0.777, 0.8106, 0.4588], ["Er", 0.1018, 0.0183, 0.7582], ["O", 0.0183, 0.7398, 0.4415], ["Hf", 0.5878, 0.0818, 0.7531], ["Hf", 0.1746, 0.7627, 0.0794], ["O", 0.5555, 0.8762, 0.4042], ["O", 0.2274, 0.1666, 0.7167], ["O", 0.4921, 0.4877, 0.7353], ["O", 0.7207, 0.9912, 0.6361]]}, "run_times": ["r²SCAN and HSE06 on the channel's crystal in our DFT code (8 atoms): 9 s on 16 vCPUs (AMD EPYC).", "melt, quench and vibrations of the glass with PET-MAD, 6 runs (98 atoms): 1,581 to 2,340 s each on 4 vCPUs (AMD EPYC).", "r²SCAN relaxation of the glass in our DFT code, 6 runs (98 atoms): 238 to 460 s each on 16 vCPUs (AMD EPYC, Intel Xeon).", "levels of the glass in our DFT code, once with HSE06 and twice with dielectric-dependent PBE0, 6 runs (98 atoms): 352 to 919 s each on 16 vCPUs (AMD EPYC, Intel Xeon).", "melt and quench of the insulator on the channel with PET-MAD, 10 runs (227 atoms): 601 to 1,592 s each on 16 vCPUs (AMD EPYC, Intel Xeon).", "r²SCAN relaxation of the stack in our DFT code, 10 runs (227 atoms): 110 to 354 s each on 16 vCPUs (AMD EPYC, Intel Xeon)."]}